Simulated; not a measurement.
{"formula": "CaWO4", "space_group": "I4_1/a", "property": "refractive index and optical absorption", "method": {"name": "r²SCAN by independent particles, moved to HSE06's gap, without excitons, local fields, phonons or spin–orbit coupling", "program": "dft", "known_error": "In our tests on 54 crystals with direct gaps over 1.2 eV, it missed the refractive index measured below the gap by 3% on average, while Abbe numbers were about a quarter too high, and absorption near the edge was often only half the measured."}, "notes": ["If p, d or f levels of W form a band edge, spin–orbit coupling mixes them, which can brighten a weak or forbidden transition, though not one that parity forbids, and can shrink the spread between polarisations.", "The onsets share the error of HSE06's gap. In our tests on 35 oxides of early transition metals to which it gave over 4 eV, HSE06's gap was always wider than the measured one, mostly an edge of absorption, by 1.0 eV on average.", "The remaining notes are on the crystal's structure and ground state.", "In a wide-gap oxide of Ti, V, Nb, Ta, Mo or W, the gap in r²SCAN is typically 0 to 15% below the measured edge of absorption, by our tests."], "values": {"refractive_index_at_long_wavelengths": 1.98, "electronic_permittivity": 3.91, "refractive_index_at_589_nm": 2.01, "refractive_index_at_589_nm_by_polarisation": {"across c": 2.03, "along c": 1.98}, "birefringence_at_long_wavelengths": 0.043, "birefringence_at_589_nm": 0.046, "abbe_number": 38, "onset_of_direct_absorption_at_1_per_μm_eV": 5.89, "onset_above_band_gap_eV": 0.19, "onset_of_direct_absorption_at_10_per_μm_eV": 6.17, "direct_absorption_at_589_nm_per_μm": 0, "efficiency_of_an_ideal_solar_cell_0.5_μm_thick_by_direct_absorption_percent": 0.0}, "measured": ["The measured refractive index is 1.892, for light of 2,000 nm polarised along c, by minimum deviation in a prism, on a single crystal (Bond, Journal of Applied Physics, 1965).", "The measured refractive index is 1.879, for light of 2,000 nm polarised in the basal plane, by minimum deviation in a prism, on a single crystal (Bond, Journal of Applied Physics, 1965).", "The exciton's binding lowers it too, and only some calculations include that. It can lie above a calculated one where the gap is indirect or forbidden, or where it is read from a Tauc plot, which depends on the kind of transition that is assumed.", "An index that is measured with visible or near-infrared light lies above its long-wavelength limit, and the more so the nearer the light is to the gap.", "Measured: electronic permittivity 3.75 (scheelite, along c).", "Measured: refractive index 1.92 (scheelite, at 589 nm, mean index).", "Measured: refractive index 1.918 (powder, at 589 nm, in the basal plane, grain immersion in white light).", "Measured: refractive index 1.937 (scheelite, single crystal, at 589 nm, along c).", "Measured: refractive index 1.92 (tetragonal, anisotropic).", "Measured: refractive index 1.918 (scheelite, at 589 nm, in the basal plane).", "Measured: refractive index 1.94 (scheelite, at 589 nm, along c).", "Measured: refractive index 1.92 (scheelite, at 589 nm, in the basal plane).", "Measured: refractive index 1.934 (scheelite, at 589 nm, along c).", "Measured: size of the birefringence 0.016 (scheelite, at 589 nm, natural).", "Measured: size of the birefringence 0.016 (scheelite, single crystal, at 589 nm).", "Measured: size of the birefringence 0.017 (scheelite, at 589 nm)."], "structure": {"origin_choice": 2, "cell": {"a": 5.241, "c": 11.345}, "sites": [["Ca", "4a", 0, 0.25, 0.125], ["W", "4b", 0, 0.25, 0.625], ["O", "16f", 0.1539, 0.0086, 0.7109]], "relaxed_in": "r²SCAN", "starting_structure": "a measured one from the Crystallography Open Database"}, "ground_state": {"method": "r²SCAN", "program": "dft", "energy_above_hull_meV_per_atom": 0, "magnetic_order": "none"}, "notes_on_the_results": {"notes": ["Every transition is moved up by 1.11 eV, which makes the least direct gap 5.70 eV, as in HSE06. That is also its band gap.", "The transition across r²SCAN's least direct gap, at Γ, is forbidden or nearly so: its Kane energy 2|p|²/m is under 0.01 eV. The first transition at that point whose mean Kane energy is 1 eV or more lies 0.73 eV higher.", "Some polarisation reaches 1 per μm at 5.85 eV, and at 6.02 eV all of them do, a spread of 0.17 eV. By axis, it is first reached at 5.85 eV across c and 6.02 eV along c.", "Up to 13 eV, the mean ε₂, smoothed, has peaks of 6.6 at 6.8 eV, 6.0 at 9.7 eV and 6.5 at 10.5 eV.", "The remaining notes are on the crystal's structure and ground state.", "An estimate puts this formula's other structure higher. It rests on a stored DFT result in the DFT code's r²SCAN+rVV10, shifted by a fit to the scale of the DFT code's r²SCAN. Only the shift depends on a structure that a learned potential relaxed."]}, "run_times": {"this_property": ["HSE06 single point with band energies (12 atoms, 32 k-points, bands at 1 k-point): 14 s on 16 vCPUs (Intel Xeon).", "r²SCAN single point with independent-particle optics, 2 runs (12 atoms, 128 k-points): 14 s (1 k-point for the optics, 43 empty bands) and 2.0 min (55 empty bands) on 4 vCPUs (Intel Xeon).", "Together these used 13 vCPU-minutes."]}}